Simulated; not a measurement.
{"formula": "NbCoB4", "space_group": "P6/mmm", "property": "orbital make-up of the electronic states", "method": {"name": "r²SCAN, with Löwdin's projections of the states", "program": "our DFT code", "known_error": "In our tests on 61 crystals, our DFT code and VASP agreed within 0.05 eV on a centre and 1 point on a share nine times in ten, but another choice of orbitals often changes a share by 10 to 60% of itself, and typically moves a centre by 0.1 eV, or by 0.3 for an early metal's d and 0.7 for a metal's p."}, "notes": ["Our DFT code projects the states on free atoms' orbitals, made orthogonal by Löwdin's method, and our own script averages over energy, so counts and shares are approximate.", "A shell's centre is the mean energy of the middle 80% of its filled states, over all its element's atoms, and its marks are the means around their 10% and 90% points. Its count includes its share of the bonds, so a formally empty shell has one too.", "Energies are from the Fermi level, and states are counted down to −12 eV, or −17 for Nb 4d and B 2p. A shell may have gaps between its marks, so its centre is a mean and needn't be a level. Weight in a distant band can pull a mark far out, and the centre too.", "Densities of states are of both spins, and are converged to about 5%, except beside narrow peaks and in dips. Those at the Fermi level are averaged over about 0.1 eV, so beside a steep edge they take in its tail.", "The rest of the states lies in shells that aren't named, such as most elements' outer s, or in no orbital, as between the atoms. Most metals' empty p shells aren't projected on, so their neighbours' counts and shares take in part of that weight.", "The remaining notes are on the crystal's structure and ground state.", "r²SCAN puts the magnetic metals Cr, Fe and Co too low in energy beside many of their compounds, so one that has been made can seem unstable, most of all where that element is among its competing phases."], "values": {"filled_shells": {"Nb 4d": {"electrons_per_atom": 4.1, "centre_eV": -4.75, "lower_mark_eV": -10.2, "upper_mark_eV": -1.2}, "Co 3d": {"electrons_per_atom": 7.9, "centre_eV": -2.49, "lower_mark_eV": -5.8, "upper_mark_eV": -0.8}, "B 2p": {"electrons_per_atom": 2.5, "centre_eV": -6.4, "lower_mark_eV": -11.2, "upper_mark_eV": -2.7}}, "states_at_the_fermi_level_per_eV_per_atom": 0.22, "mean_states_per_eV_per_atom_in_ranges_from_the_fermi_level": {"−1.5 to 0 eV": 0.48, "−0.3 to 0 eV": 0.19, "0 to 0.3 eV": 0.21, "0 to 1.5 eV": 0.34}, "shares_at_the_fermi_level_percent": {"Co 3d": 45, "Nb 4d": 27, "B 2p": 25, "the rest": 4}, "states_at_the_fermi_level_per_eV_per_atom_of_its_element": {"Nb 4d": 0.35, "Co 3d": 0.59, "B 2p": 0.08}}, "structure": {"cell": {"a": 3.069, "c": 5.991}, "sites": [["Nb", "1a", 0, 0, 0], ["Co", "1b", 0, 0, 0.5], ["B", "4h", "1/3", "2/3", 0.2755]], "relaxed_in": "r²SCAN", "starting_structure": "a calculated one from the Open Quantum Materials Database"}, "ground_state": {"method": "r²SCAN", "program": "our DFT code", "energy_above_hull_meV_per_atom": 123, "magnetic_order": "none"}, "notes_on_the_results": {"notes": ["Within 1.5 eV of the Fermi level the density of states, per eV and atom and averaged over about 0.1 eV, is highest (1.24) at −1.30 eV. It stays above half of that from −1.48 to −1.12 eV. Within 1.5 eV of the Fermi level it is lowest (0.19) at −0.20 eV."]}, "run_times": {"this_property": ["Our DFT code, r²SCAN single point with density of states (6 atoms, 1,014 k-points, 6,875-point k-mesh for the density of states): 17 s on 4 vCPUs (Intel Xeon)."]}}